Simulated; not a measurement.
{"formula": "KHSO5·H2O", "space_group": "C2/c", "property": "point defect", "of": {"defect": "H vacancy", "site": ["H", "8f", 0.0488, 0.3126, 0.5741]}, "method": {"name": "r²SCAN+rVV10 supercell at one k-point, searched from several starting structures in PBEsol, corrected for its size, and set against HSE06's band edges", "program": "VASP 6.6.1, with our DFT code for the band edges and the permittivity, and pydefect 0.10.1 for the correction"}, "notes": ["The remaining notes are on the crystal's structure and ground state.", "The gap in r²SCAN+rVV10 is typically 20 to 30% too narrow, by our tests."], "caution": "Some of these results are doubtful; see the notes after them.", "structure": {"cell": {"a": 18.001, "b": 7.646, "c": 7.313, "beta": 90.66}, "sites": [["K", "8f", 0.1802, 0.1194, 0.3776], ["H", "8f", 0.0382, 0.1806, 0.0525], ["H", "8f", 0.047, 0.3782, 0.3762], ["H", "8f", 0.0488, 0.3126, 0.5741], ["S", "8f", 0.1516, 0.3595, 0.8568], ["O", "8f", 0.0409, 0.2718, 0.4486], ["O", "8f", 0.0787, 0.4119, 0.7873], ["O", "8f", 0.0888, 0.1235, 0.0424], ["O", "8f", 0.1369, 0.275, 0.0597], ["O", "8f", 0.1856, 0.2237, 0.7477], ["O", "8f", 0.2002, 0.4983, 0.41]], "relaxed_in": "r²SCAN+rVV10", "starting_structure": "a calculated one from the Materials Project"}, "values": {"stable_charges": null, "transition_levels": null, "formation_energy_with_fermi_level_at_valence_band_top_eV": null, "formation_energy_with_fermi_level_in_mid_gap_eV": null}, "ground_state": {"method": "r²SCAN+rVV10", "program": "our DFT code", "energy_above_hull_meV_per_atom": 96, "magnetic_order": "none"}, "notes_on_the_results": {"notes": ["Charges from +3 to −1 were calculated, in a supercell of 88 atoms whose images lie 9.8 Å apart. There, at one mean-value k-point, away from Γ, VASP relaxed twelve defect structures with PBEsol, and then, with r²SCAN+rVV10, the best at each charge that the defect held. A relaxation stops, often at its first step in the second functional, once it is predicted to gain under 4 meV more in the first or 8 meV in the second, and that gain is counted. One that runs out of steps may have up to 50 meV left. The size correction (after Kumagai and Oba) uses a static permittivity of 4.1 to 5.0 by axis. Of three sites it is on the one that is lowest at a charge of +1, by 0.00 and 1.11 eV in PBEsol. Its other charges were started only there, and on another site its levels may differ.", "The band edges are HSE06's, by our DFT code, 7.1 eV apart. Aligned by the mean electrostatic potential, HSE06's valence-band top lies 0.91 eV below r²SCAN+rVV10's, and its conduction-band bottom 0.83 eV above r²SCAN+rVV10's, whose gap is 5.41 eV with the supercell's settings. Unless it is said below, a deep level stays put while those edges move, so its depth changes by that edge's shift.", "The defect's levels aren't settled, since at a charge of +3 a run didn't finish or didn't settle.", "The study goes on without counting those runs of the defect, so none of the numbers below is settled. That leaves no calculated state at a charge of +3, though one there may be stable. It may lie far lower, so any formation energy below may be far too high, and any charge beyond those that were calculated is a guess. As the Fermi level rises through the gap, the defect's charge goes from +2 to 0, then −1. (+2/0) lies 1.33 eV above the valence-band top and 5.81 eV below the conduction-band bottom. It takes more than one electron at once (negative U), and there the charge +1 lies 0.11 eV higher. (0/−1) lies 3.33 eV above the valence-band top and 3.82 eV below the conduction-band bottom.", "At a charge of 0, with one unpaired electron and 93% of the atoms' spin on two O, one H atom nearby moves 1.8 Å, into the empty site (so that the vacancy is then on that atom's site), and then has 1 O at 0.97 Å. At a charge of +2, with one unpaired electron and 94% of the atoms' spin on two O, one H atom nearby moves 2.1 Å, into the empty site (so that the vacancy is then on that atom's site), and then has 1 O at 1.01 Å, and 4 atoms have between them formed 1 H–O bond of 1.03 Å and 1 O–O bond of 1.43 Å. At a charge of −1, its nearest O (at first 0.98 Å away) moves about 0.5 Å outwards.", "Formation energy, not settled: 0.48 eV with the Fermi level in mid-gap (−1.95 eV at the valence-band top and −3.09 eV at the conduction-band bottom), with a chemical potential, counted from the element at 0 K, of −1.60 eV for H, in equilibrium with solid (H₃O)₄(SO₄)₂·9H₂O from the Materials Project, solid K₃HS₂O₈ from the Materials Project and solid KHSO₄ from the Materials Project. By these energies the crystal can't form from H₂ and O₂ at 1000 K and 1 bar (−0.71 eV for H and −1.10 eV for O), so, of the growths that its competing phases allow, the one that needs the least of those gases is taken, whether or not it is the best. Where the energy is below zero, the defect would form until it had moved the Fermi level. These energies put the crystal 90 meV per atom above its competing phases of other formulas, so it is taken as level with them, which narrows the chemical potentials' range or fixes them.", "At a charge of 0 the defect can capture an electron from the conduction-band bottom, which frees 3.82 eV. Its luminescence isn't settled, since its levels aren't, so these numbers are only for information. The atoms then rearrange, by 3.5 amu^½ Å in mass-weighted distance, and give 1.99 eV to phonons, so the emission peaks at 1.82 eV. Of that relaxation, 0.39 eV is the correction for the cell's size, mostly for the ions' polarisation beyond it. The motion and its forces are only those within the cell. An atom moves by 1.5 Å or more, so that distance is too long if a like site lies nearer. By the forces that set off that motion, the phonons' mean energy is 86 meV, and so the Huang–Rhys factor is 23. That makes the band 0.97 eV wide at half its height in the cold, and 1.01 eV at 300 K. The two states' parabolas cross 0.42 eV up, which is the classical barrier to capture without light. Any error in HSE06's gap passes into these energies.", "At a charge of +3 at least one starting structure didn't settle, or rearranged the whole cell, and is left out.", "At a charge of 0 and +2 the vacancy has moved from the site that is named to a neighbouring one, which may be of another kind. Only the nearest neighbours are listed, so longer bonds may be left out."], "on_the_method": {"known_error": "This sort of defect wasn't checked systematically, but donors' levels deeper than 0.1 eV were 0.4 eV from measured ones on average, and anion vacancies' 0.6 eV; formation energies were 0.5 eV off for Schottky and Frenkel pairs, nearly all in halides, and a like calculation of neutral oxygen vacancies was 0.8 eV off."}}, "run_times": {"this_property": ["Our DFT code, r²SCAN single point, 2 runs (44 atoms): 8 s (24 k-points) and 15 s (72 k-points) on 16 vCPUs (AMD EPYC).", "Our DFT code, r²SCAN single point with band energies, 3 runs (44 atoms): from 11 s (24 k-points, bands at 24 k-points) to 20 s (24 k-points, bands at 64 k-points) on 16 vCPUs, summing to 44 s.", "Our DFT code, HSE06 single point with band energies (44 atoms, 15 k-points, bands at 2 k-points): 2.4 min on 16 vCPUs (AMD EPYC).", "Our DFT code, r²SCAN DFPT Γ-point phonons, permittivity and Born charges with their ground state (44 atoms, 24 k-points, further k-points of its own for the field's response): 98 s on 16 vCPUs (Intel Xeon).", "pydefect, finite-size charge corrections, 12 runs: 2 to 4 s each on 4 vCPUs, summing to 31 s.", "Its runs, timed or not, include those on the perfect crystal, and any on an element, but not those behind its hull of competing phases."]}}